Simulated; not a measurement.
{"formula": "Sr2ScO3Cl", "space_group": "P4/nmm", "property": "large polarons", "method": {"name": "r²SCAN, by Fröhlich's model and Feynman's solution of it, from the band masses, the Born charges and the vibrations at Γ", "program": "dft", "known_error": "In our tests on six simple semiconductors and halides, the electrons' coupling lay within 20% of the value that follows from measurements in five (listed by Devreese, arXiv:cond-mat/0004497) and was half of it in CuCl (whose measured phonon we took from memory), and holes, edges of d or f bands and compounds of Pb, Bi or Po weren't tested."}, "notes": ["Masses are in electron masses, at the polar phonons' energy from each band edge, and α is the Fröhlich coupling. The model leaves out short-range forces, which can trap a carrier whatever its α.", "The remaining notes are on the crystal's structure and ground state.", "The gap in r²SCAN is typically 20 to 30% too narrow, by our tests."], "caution": "Some of these results are doubtful; see the notes after them.", "values": {"electron_frohlich_coupling": 3.4, "electron_polaron_binding_meV": 154, "electron_polaron_mass_m_e": 1.3, "hole_frohlich_coupling": 6.9, "hole_polaron_binding_meV": null, "hole_polaron_mass_m_e": null, "mean_longitudinal_polar_phonon_meV": 43}, "structure": {"origin_choice": 2, "cell": {"a": 4.08, "c": 14.119}, "sites": [["Sr", "2c", 0.25, 0.25, 0.0958], ["Sr", "2c", 0.25, 0.25, 0.3474], ["Sc", "2c", 0.25, 0.25, 0.7863], ["O", "2c", 0.25, 0.25, 0.926], ["O", "4f", 0.75, 0.25, 0.2366], ["Cl", "2c", 0.25, 0.25, 0.5753]], "relaxed_in": "r²SCAN", "starting_structure": "a calculated one from the Open Quantum Materials Database"}, "ground_state": {"method": "r²SCAN", "program": "dft", "energy_above_hull_meV_per_atom": 0, "magnetic_order": "none"}, "notes_on_the_results": {"notes": ["ε∞ is 3.57 and ε₀ is 25.8, and 1/ε∞ − 1/ε₀, as a mean over directions, is 0.238. The longitudinal polar modes that screen most lie between 16 and 86 meV. One mean stands for them only roughly.", "Electrons, at Γ: the conductivity mass is 0.54, and α uses ⟨√m⟩² = 0.58. Summed over the polar modes, α is 3.40, and with a mean phonon of 43 meV the length √(ħ/2mω) is 12.3 Å. The polaron is bound by 154 meV, and its mass is 1.3. With the band's anisotropy, the coupling is taken to add to the polaron's mass as α = 3.78 would in a round band. By direction and band, the masses run from about 0.41 to 1.6 or more, so one mass stands for them only roughly.", "Holes, at A: the conductivity mass is 1.8, and α uses ⟨√m⟩² = 2.5, over 2 bands. Summed over the polar modes, α is 6.90, and with a mean phonon of 43 meV the length √(ħ/2mω) is 6.0 Å. The polaron is bound by 343 meV, and its mass is 230. With the band's anisotropy, the coupling is taken to add to the polaron's mass as α = 10.24 would in a round band. The bands' mixing, which is left out, would make the polaron heavier. By direction and band, the masses run from about 1.1 to 47 or more, so one mass stands for them only roughly. The polaron's binding and mass count as no value, since so strongly coupled a carrier may well trap itself and hop, which a large polaron's model doesn't describe."]}, "run_times": {"this_property": ["r²SCAN DFPT Γ-point phonons, permittivity and Born charges with their ground state (14 atoms, 36 k-points, further k-points of its own for the field's response): 21 s on 16 vCPUs (Intel Xeon).", "r²SCAN single point with band energies, 2 runs (14 atoms, 36 k-points, bands at 49 k-points): 9 s each on 4 vCPUs (AMD EPYC).", "Together these used 6.8 vCPU-minutes."]}}